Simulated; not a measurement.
{"formula": "C7H12Cl6N6O6", "space_group": "C2", "property": "band gap under pressure", "method": {"name": "r²SCAN+rVV10, from cells of slightly less and more volume with the shape and atoms relaxed, at 0 K", "program": "dft", "known_error": "In our tests of r²SCAN on nine mostly stiff crystals without moments, the gap's dE/d ln V was on average 1.0 eV from the measured one and its dE/dP 7 meV per GPa, though a soft crystal's error per GPa can be many times that."}, "notes": ["Its molecules, chains or layers are only weakly bound to one another, so the modulus, and any slope per GPa, is rough.", "The remaining notes are on the crystal's structure and ground state.", "In a crystal of molecules, the gap in r²SCAN+rVV10 was typically 35 to 45% narrower than by G₀W₀ in our tests."], "structure": {"cell": {"a": 17.135, "b": 8.488, "c": 5.929, "beta": 98.25}, "sites": [["C", "2a", 0, 0, 0], ["C", "4c", 0.0376, 0.7566, 0.1745], ["C", "4c", 0.114, 0.2434, 0.5136], ["C", "4c", 0.1659, 0.327, 0.7195], ["H", "4c", 0.0299, 0.2167, 0.1346], ["H", "4c", 0.0669, 0.9838, 0.3145], ["H", "4c", 0.0749, 0.5607, 0.3477], ["H", "4c", 0.101, 0.7373, 0.4957], ["H", "4c", 0.1376, 0.9428, 0.7202], ["H", "4c", 0.1806, 0.8009, 0.8484], ["O", "4c", 0.0816, 0.3322, 0.363], ["O", "4c", 0.1103, 0.0962, 0.5217], ["O", "4c", 0.1305, 0.8342, 0.7671], ["N", "2a", 0, 0.154, 0], ["N", "2a", 0, 0.6765, 0], ["N", "4c", 0.0379, 0.9184, 0.1776], ["N", "4c", 0.0759, 0.681, 0.3498], ["Cl", "4c", 0.1061, 0.4622, 0.843], ["Cl", "4c", 0.207, 0.1889, 0.9322], ["Cl", "4c", 0.2442, 0.4286, 0.6124]], "relaxed_in": "r²SCAN+rVV10", "starting_structure": "a measured one from the Crystallography Open Database"}, "values": {"gap_slope_with_pressure_meV_per_GPa": -120, "gap_slope_with_log_volume_eV": 1.97, "least_direct_gap_slope_with_log_volume_eV": 1.91, "hydrostatic_bulk_modulus_GPa": 16.4}, "ground_state": {"method": "r²SCAN+rVV10", "program": "dft", "energy_above_hull_meV_per_atom": 134, "band_gap_eV": 4.35, "magnetic_order": "none"}, "notes_on_the_results": {"notes": ["With 2% less and more volume (steps of 0.02 in ln V), and the shape and atoms relaxed, the pressure changes by +0.36 and −0.30 GPa, which is a bulk modulus of 16.4 GPa. Each 1% of volume changes a by 0.59%, b by 0.08% and c by 0.39%, and the angles too.", "The r²SCAN+rVV10 gap changes by −39 meV when squeezed and by +40 meV when stretched, so dE/d ln V is 1.97 eV and dE/dP is −120.5 meV per GPa.", "The least direct gap changes by −37 meV when squeezed and by +39 meV when stretched, so its dE/d ln V is 1.91 eV and its dE/dP is −116.5 meV per GPa.", "The remaining notes are on the crystal's structure and ground state.", "Its volume ends 6% smaller than in the measured structure from which it began. The calculation leaves out thermal and zero-point expansion."]}, "run_times": {"this_property": ["r²SCAN+rVV10 relaxation in a fixed cell, 9 runs (37 atoms, 120 k-points): from 17 s (1 step) to 2.1 min (8 steps) on 16 vCPUs, summing to 7.4 min.", "r²SCAN+rVV10 single point with band energies, 3 runs (37 atoms, 24 k-points): from 11 s (bands at 37 k-points) to 27 s (bands at 33 k-points) on 16 vCPUs, summing to 58 s.", "Together these used 2.2 vCPU-hours."]}}